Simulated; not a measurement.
{"formula": "Cu2SnS3", "space_group": "Cc", "property": "the optical frequencies, with the atoms that move in each", "method": {"name": "lattice dynamics at Γ, starting from the crystal as relaxed in HSEsol", "program": "our DFT code", "as_run": ["Our DFT code calculated the vibrations at Γ by perturbation theory in HSEsol, for the relaxed crystal. The force constants come from a coarser k-mesh than usual, on which soft polar vibrations come out too soft."], "in_general": "The harmonic frequencies at the zone centre of the primitive cell are calculated in the ground state's own method and magnetic order, for a metal or an insulator. They leave out the longitudinal shift, anharmonicity and the rest of the zone, so they can't show that a crystal is stable. Against 15 or more crystals' measurements, r²SCAN's and HSE06's highest frequency was typically 2 or 3% off, more if soft. Our DFT code gives the force constants, or VASP the forces on displaced atoms, from which our own scripts take them. The scripts impose the crystal's symmetry and the acoustic sum rule, and find the modes."}, "caution": "Some of these results are doubtful; see the notes after them.", "structure": {"cell": {"a": 6.596, "b": 11.431, "c": 6.614, "beta": 109.53}, "sites": [["Cu", "4a", 0, 0.0824, 0], ["Cu", "4a", 0.0116, 0.249, 0.5], ["Sn", "4a", 0.0241, 0.4075, 0.0179], ["S", "4a", 0.3756, 0.0873, 0.1219], ["S", "4a", 0.3788, 0.2581, 0.6345], ["S", "4a", 0.4044, 0.4151, 0.1339]], "relaxed_in": "HSEsol", "starting_structure": "a measured one from the Crystallography Open Database"}, "values": {"lowest_optical_vibration_at_Γ_in_cm⁻¹": null, "highest_vibration_at_Γ_without_the_longitudinal_shift_in_cm⁻¹": null}, "notes_on_the_results": {"notes": ["Our DFT code calculated the vibrations at Γ by perturbation theory in HSEsol, for the relaxed crystal. The force constants come from a coarser k-mesh than usual, on which soft polar vibrations come out too soft.", "This tool's values are printed only as calculated, and are too unsure to count as results. It has a soft vibration that may be polar, which may need a finer k-mesh than is used for a cell of this size.", "Optical vibrations at Γ in cm⁻¹, each with the element that has the largest share of its kinetic energy: 58 (54% Cu), 60 (55% Cu), 67 (77% Cu), 74 (64% Cu), 80 (52% Cu), 81 (71% Cu), 91 (64% Cu), 93 (67% Cu), 98 (51% Cu), 99 (54% Cu), 130 (66% Cu), 138 (47% Cu), 148 (80% Cu), 150 (86% Cu), 154 (68% Cu), 233 (85% S), 234 (84% S), 248 (72% S), 258 (78% S), 264 (78% S), 280 (93% S), 280 (88% S), 281 (87% S), 288 (84% S), 301 (89% S), 304 (92% S), 320 (88% S), 321 (91% S), 327 (96% S), 364 (89% S), 365 (88% S), 381 (79% S), 383 (80% S). In a polar crystal these are the transverse frequencies.", "Each element's frequency in cm⁻¹, if one of its atoms moved in every primitive cell, all in step, with the other atoms held, as a root mean square over sites and directions: Cu 131, Sn 175 and S 284. The root mean square of all the frequencies at Γ, with the three acoustic ones as zero, is 226 cm⁻¹."]}, "run_times": {"this_calculation": ["Our DFT code, HSEsol DFPT Γ-point phonons with their ground state (12 atoms, 3×3×3 k-mesh): 25 min on 16 vCPUs (AMD EPYC)."]}}